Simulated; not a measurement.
{"formula": "Ti3Nb3Bi2", "space_group": "R32", "property": "relaxed structure and formation energy", "method": {"name": "r²SCAN", "program": "dft", "known_error": "On compounds other than oxides and halides in our tests, it missed measured formation enthalpies by 0.06 eV per atom and volumes by 1.6% on average. Its competing phases and elements may have used any of our builds. Put on one zero, their energies agreed within 0.13 meV per atom in nine of ten, but about one magnetic run in fifty ended in another state."}, "notes": ["A learned potential took the relaxation's first steps, and DFT finished it. No distortion of lower symmetry was looked for, except any that an order of spins or orbitals brings, so the crystal may be unstable against one.", "The values with spin–orbit coupling rest on a further run, with no atom moved and the spins started along c. All the others leave it out. In our tests on four compounds of Pb, formation energies lay 0.12 eV per atom below measured enthalpies on average without the coupling, and 0.03 below with it.", "The hull is built from a list of measured and predicted phases of these elements, in the same method. Most of those were relaxed by a learned potential and then loosely by DFT, which in a few left the potential's cell as it was.", "In our tests the cohesive energies of 22 transition metals missed by 0.4 eV per atom on average, and a compound carries its elements' errors in proportion.", "Without spin–orbit coupling, which lowers free atoms of Tl, Pb, Bi and Po, the cohesive energy is too high.", "The states at the Fermi level are averaged over about 0.1 eV.", "The formation energy is relative to ω-Ti (lower in r²SCAN than its usual form), bcc Nb and rhombohedral Bi.", "Our list of phases has no other structure of this formula, so none was compared."], "caution": "Some of these results are doubtful; see the notes after them.", "values": {"formation_energy_eV_per_atom": -0.108, "energy_above_hull_meV_per_atom": 54, "cohesive_energy_eV_per_atom": 4.85, "band_gap_eV": 0.0, "states_at_fermi_level_per_eV_per_atom": 1.04, "unenhanced_sommerfeld_coefficient_mJ_per_K2_per_mol_of_atoms": 2.45, "density_g_per_cm3": 9.24, "volume_Å3_per_atom": 18.88, "magnetic_order": "ferromagnetic", "kind_of_order_is_decided_in_this_method": true, "net_moment_μB_per_formula_unit": 1.63, "formation_energy_with_spin_orbit_eV_per_atom": -0.073, "band_gap_with_spin_orbit_eV": 0.0, "states_at_fermi_level_with_spin_orbit_per_eV_per_atom": 1.03, "dimensions_of_bonding": 3, "is_polar": false, "nearest_neighbours_Å": {"Ti–Nb": 2.66, "Ti–Bi": 2.95}, "neighbours": {"Ti": "6 Nb (2 at 2.66, 2 at 3.16 and 2 at 3.34 Å), 4 Bi (2 at 2.95 and 2 at 2.96 Å) and 4 Ti (2 at 3.19 and 2 at 3.45 Å)", "Nb": "6 Ti (2 at 2.66, 2 at 3.16 and 2 at 3.34 Å, the nearest two 178° apart), 4 Bi (2 at 3.00 and 2 at 3.01 Å) and 4 Nb (2 at 3.17 and 2 at 3.28 Å)", "Bi": "6 Ti (3 at 2.95 and 3 at 2.96 Å) and 6 Nb (3 at 3.00 and 3 at 3.01 Å) [icosahedron]"}, "lowest_mixture_of_other_formulas": [{"formula": "Ti2Bi", "space_group": "I4/mmm", "share_of_atoms": 0.375, "formation_energy_eV_per_atom": -0.248, "structure_is_from": "the Materials Project"}, {"formula": "Nb", "share_of_atoms": 0.344}, {"formula": "Ti4NbBi4", "space_group": "I4/m", "share_of_atoms": 0.281, "formation_energy_eV_per_atom": -0.245, "structure_is_from": "our own calculations"}], "energy_above_that_mixture_meV_per_atom": 54}, "structure": {"cell": {"a": 7.554, "c": 9.172}, "sites": [["Ti", "9d", 0.7367, 0, 0], ["Nb", "9e", 0.2426, 0, 0.5], ["Bi", "6c", 0, 0, 0.2397]], "relaxed_in": "r²SCAN", "before_relaxation": {"source": "a guess, made by putting other elements into another crystal's structure, and relaxing or resizing it with learned potentials", "space_group": "R32", "cell": {"a": 7.526, "c": 9.161}, "sites": [["Ti", "9d", 0.7411, 0, 0], ["Nb", "9e", 0.2443, 0, 0.5], ["Bi", "6c", 0, 0, 0.2414]]}}, "notes_on_the_results": {"notes": ["The relaxed crystal is itself among the listed phases, one built by analogy with a form of Ti₃Nb₃Sb₂.", "DFT often gives a metal weak moments that the real one lacks, so this one's may not be real."]}, "run_times": {"relaxation_and_ground_state": ["The learned potential PET-MAD, first guess at the structure, which DFT may not use (8 atoms): 10 s on 4 vCPUs (Intel Xeon).", "r²SCAN single point, 3 runs (8 atoms): from 7 s (256 k-points, light settings) to 11 s (256 k-points, spin-polarised, light settings) on 4 vCPUs (AMD EPYC), summing to 26 s.", "r²SCAN single point, 8 runs (spin-polarised): from 13 s (8 atoms, 256 k-points, light settings) to 78 s (16 atoms, 432 k-points) on 16 vCPUs, summing to 4.0 min.", "r²SCAN relaxation (8 atoms, 256 k-points, spin-polarised, 5 steps): 16 s on 16 vCPUs (AMD EPYC).", "r²SCAN single point with band energies (8 atoms, 864 k-points, bands at 155 k-points, spin-polarised): 28 s on 16 vCPUs (AMD EPYC).", "r²SCAN single point with density of states (8 atoms, 128 k-points, 1,024-point k-mesh for the density of states, spin-polarised): 15 s on 16 vCPUs (AMD EPYC).", "r²SCAN+SOC single point with density of states (8 atoms, 128 k-points, 1,024-point k-mesh for the density of states): 45 s on 16 vCPUs (Intel Xeon).", "Together these used 94 vCPU-minutes."]}}